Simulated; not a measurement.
{"formula": "ScAsO4", "space_group": "Cmcm", "property": "surface energy and band edges", "of": {"face": "(1 1 2)", "termination": "O, with O at 1.07 Å beneath it as cut"}, "method": {"name": "r²SCAN on a slab, with HSE06 for the band edges that are marked so", "program": "dft", "known_error": "In our tests on ten faces, ionisation energies were on average 0.4 eV off in HSE06 and 0.8 in r²SCAN, and up to 1.1 and 1.7 too low (MgO), and seven faces' affinities 0.3 and 0.4 eV off on average, and up to 0.9 and 1.2; the surface energy is untested."}, "notes": ["The cut isn't flat, but goes round some atoms.", "The cut breaks 10.6 Sc–O (2.03 to 2.17 Å) bonds per nm², for the two new faces together.", "The slab is bare and stoichiometric. A learned potential (PET-OMat) chose its cut and starting positions, from which r²SCAN relaxed it, with its middle held. A reconstruction may have been missed.", "The remaining notes are on the crystal's structure and ground state.", "The gap in r²SCAN is typically 20 to 30% too narrow, by our tests."], "caution": "Some of these results are doubtful; see the notes after them.", "values": {"surface_energy_J_per_m2": 0.68, "ionisation_energy_eV": 7.72, "electron_affinity_eV": 4.1, "ionisation_energy_hse06_eV": 8.58, "electron_affinity_hse06_eV": 3.58, "gap_at_face_eV": 3.62, "tensile_surface_stress_averaged_over_directions_N_per_m": 1.5, "outer_atoms_move_out_from_slab_middle_A": {"O": -0.44}}, "structure": {"cell": {"a": 5.533, "b": 8.27, "c": 6.686}, "sites": [["Sc", "4a", 0, 0, 0], ["As", "4c", 0, 0.3527, 0.25], ["O", "8f", 0, 0.2437, 0.0415], ["O", "8g", 0.248, 0.9737, 0.25]], "relaxed_in": "r²SCAN", "starting_structure": "a calculated one from the Alexandria database", "slab": {"atoms": 72, "thickness_A": 16.2, "surface_cell": {"a": 4.98, "b": 11.43, "gamma": 95.9}}}, "ground_state": {"method": "r²SCAN", "program": "dft", "energy_above_hull_meV_per_atom": 38, "magnetic_order": "none"}, "notes_on_the_results": {"notes": ["Relaxing moves O atoms by up to 1.4 Å, so the values are of a face that has rearranged, and may no longer end as it was cut.", "The remaining notes are on the crystal's structure and ground state.", "The crystal lies 38 meV per atom above another structure of this formula, one from the Materials Project in space group I4_1/amd."]}, "run_times": {"this_property": ["The learned potential PET-OMat, first guess at the structure, which DFT may not use (12 atoms): 9 s on 4 vCPUs (Intel Xeon).", "The learned potential PET-OMat, screening and relaxations of candidate slabs, 3 runs (at most 128 atoms): from 1.7 min (1 face) to 13 min (13 faces) on 16 vCPUs (AMD EPYC), summing to 20 min.", "r²SCAN relaxation in a fixed cell, 6 runs (cell with vacuum): from 26 s (48 atoms, 8 k-points, 6 steps) to 1.7 min (144 atoms, 4 k-points, 7 steps) on 16 vCPUs, summing to 5.2 min.", "r²SCAN single point, 9 runs (cell with vacuum): from 12 s (48 atoms, 10 k-points) to 36 s (144 atoms, 4 k-points) on 16 vCPUs (AMD EPYC), summing to 3.1 min.", "r²SCAN single point, 3 runs: from 10 s (12 atoms, 90 k-points) to 28 s (24 atoms, 60 k-points) on 4 vCPUs (Intel Xeon), summing to 63 s.", "r²SCAN single point with band energies, 3 runs (cell with vacuum): from 49 s (72 atoms, 15 k-points, bands at 22 k-points) to 83 s (144 atoms, 4 k-points, bands at 14 k-points) on 16 vCPUs (AMD EPYC), summing to 3.3 min.", "r²SCAN single point with band energies, 2 runs (12 atoms, bands at 1 k-point): 7 s (45 k-points) and 7 s (63 k-points) on 4 vCPUs (Intel Xeon).", "HSE06 single point with band energies (12 atoms, 45 k-points, bands at 1 k-point): 10 s on 16 vCPUs (AMD EPYC).", "HSE06 single point, 3 runs (cell with vacuum): from 69 s (48 atoms, 6 k-points) to 3.1 min (96 atoms, 4 k-points) on 16 vCPUs, summing to 6.2 min.", "Together these used 10 vCPU-hours.", "These runs were for 3 cuts of its faces together."]}}